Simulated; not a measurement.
{"formula": "Co2ZnB", "space_group": "C2/m", "property": "altermagnetism and spin splitting", "method": {"name": "r²SCAN", "program": "dft", "known_error": "Its classing of a given order agreed with a second analysis for all 137 antiferromagnets in our tests, so it is as sure as the calculated order and structure."}, "notes": ["The remaining notes are on the crystal's structure and ground state.", "r²SCAN puts the magnetic metals Cr, Fe and Co too low in energy beside many of their compounds, so one that has been made can seem unstable, most of all where that element is among its competing phases.", "r²SCAN can give a metal moments that are too large, or that the real one lacks, and can choose the wrong order."], "values": {"is_altermagnet": false, "largest_spin_moment_within_a_sphere_μB": 1.28}, "structure": {"cell": {"a": 9.645, "b": 2.762, "c": 5.961, "beta": 94.83}, "sites": [["Co", "4i", 0.0437, 0, 0.3077], ["Co", "4i", 0.2297, 0, 0.6593], ["Zn", "4i", 0.3711, 0, 0.0311], ["B", "4i", 0.4107, 0, 0.4404]], "relaxed_in": "r²SCAN", "starting_structure": "a calculated one from the Alexandria database"}, "ground_state": {"method": "r²SCAN", "program": "dft", "energy_above_hull_meV_per_atom": 42, "magnetic_order": "antiferromagnetic"}, "notes_on_the_results": {"notes": ["In the calculated order, spins are parallel out to 2.76 Å, and opposed in all of the Co1–Co1 pairs at 3.69 Å and in none at 3.73 Å. An element's sites are numbered as they come in the structure. The real crystal's pattern can be another.", "It isn't an altermagnet, since a translation takes one spin's atoms to the other's, which makes the two spins' bands the same at every k-point. None of the orders that were searched is one."]}}